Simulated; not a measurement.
{"formula": "CaReO4Cl·2H2O", "space_group": "Cmcm", "property": "surface energy and band edges", "of": {"face": "(1 3 0)", "termination": "O (out of ReO4), with ClH2 at 1.34 Å, ReO3 (out of ReO4) at 1.56 Å and Ca at 1.80 Å beneath it as cut"}, "method": {"name": "r²SCAN on a slab, with HSE06 for the band edges that are marked so", "program": "dft", "known_error": "In our tests on ten faces, ionisation energies were on average 0.4 eV off in HSE06 and 0.8 in r²SCAN, and up to 1.1 and 1.7 too low (MgO), and seven faces' affinities 0.3 and 0.4 eV off on average, and up to 0.9 and 1.2; the surface energy is untested."}, "notes": ["The band edges are the crystal's own, and leave out the face's states in the gap.", "The cut isn't flat, but goes round some atoms.", "The cut breaks 7.1 Ca–O (2.40 to 2.54 Å) bonds per nm², for the two new faces together.", "The slab is bare and stoichiometric. A learned potential (PET-OMat) chose its cut and starting positions, from which r²SCAN relaxed it, with its middle held. A reconstruction may have been missed.", "The values leave out spin–orbit coupling.", "The remaining notes are on the crystal's structure and ground state.", "The gap in r²SCAN is typically 20 to 30% too narrow, by our tests."], "structure": {"cell": {"a": 7.033, "b": 14.19, "c": 6.653}, "sites": [["Ca", "4c", 0, 0.091, 0.25], ["Re", "4c", 0, 0.742, 0.25], ["O", "8e", 0.2024, 0, 0], ["O", "8f", 0, 0.1853, 0.5424], ["O", "8g", 0.1989, 0.6711, 0.25], ["H", "16h", 0.2101, 0.4556, 0.0658], ["Cl", "4c", 0, 0.3848, 0.25]], "relaxed_in": "r²SCAN", "starting_structure": "a measured one from the Crystallography Open Database", "slab": {"atoms": 130, "thickness_A": 19.6, "surface_cell": {"a": 6.65, "b": 12.71, "gamma": 90.0}}}, "values": {"surface_energy_J_per_m2": 0.28, "ionisation_energy_eV": 8.01, "electron_affinity_eV": 4.33, "ionisation_energy_hse06_eV": 8.63, "electron_affinity_hse06_eV": 4.04, "gap_at_face_eV": 3.11, "filled_surface_states_above_valence_top_eV": 0.57, "tensile_surface_stress_averaged_over_directions_N_per_m": 0.4, "outer_atoms_move_out_from_slab_middle_A": {"O": 0.07}}, "ground_state": {"method": "r²SCAN", "program": "dft", "energy_above_hull_meV_per_atom": 0, "magnetic_order": "none"}, "run_times": {"this_property": ["The learned potential PET-OMat, first guess at the structure, which DFT may not use (26 atoms): 13 s on 4 vCPUs (AMD EPYC).", "The learned potential PET-OMat, screening and relaxations of candidate slabs, 3 runs (at most 128 atoms): from 3.7 min (1 face) to 20 min (12 faces) on 16 vCPUs (AMD EPYC), summing to 33 min.", "r²SCAN relaxation in a fixed cell, 8 runs (cell with vacuum): from 23 s (52 atoms, 9 k-points, 6 steps) to 2.1 min (156 atoms, 6 k-points, 7 steps) on 16 vCPUs (AMD EPYC), summing to 6.7 min.", "r²SCAN single point, 12 runs: from 10 s (52 atoms, 24 k-points) to 71 s (156 atoms, 6 k-points, cell with vacuum) on 16 vCPUs, summing to 5.9 min.", "r²SCAN single point, 4 runs: from 15 s (26 atoms, 48 k-points) to 48 s (52 atoms, 4 k-points, cell with vacuum) on 4 vCPUs, summing to 2.1 min.", "r²SCAN single point with band energies, 4 runs (cell with vacuum): from 40 s (78 atoms, 12 k-points, bands at 16 k-points) to 2.5 min (156 atoms, 6 k-points, bands at 17 k-points) on 16 vCPUs (AMD EPYC), summing to 5.6 min.", "r²SCAN single point with band energies, 2 runs (26 atoms, bands at 1 k-point): 9 s (3×3×3 k-mesh) and 12 s (36 k-points) on 4 vCPUs (AMD EPYC).", "HSE06 single point with band energies (26 atoms, 3×3×3 k-mesh, bands at 3 k-points): 22 s on 16 vCPUs (AMD EPYC).", "HSE06 single point, 4 runs (cell with vacuum): from 32 s (52 atoms, 4 k-points) to 75 s (104 atoms, 2 k-points) on 16 vCPUs, summing to 3.2 min.", "Together these used 15 vCPU-hours.", "These runs were for 4 cuts of its faces together."]}}